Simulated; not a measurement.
{"material": "amorphous SiO₂ on monolayer MoSe₂", "family": "amorphous insulators on monolayer channels", "design": {"channel": "MoSe2", "host": "Si", "guest": null, "share": 0.1, "nitrogen": 0}, "what": "one periodic stack of amorphous SiO₂ and monolayer MoSe₂, with two interfaces", "formula": "Mo12H8O96Se24Si46", "method": "A stack is periodic, with one perfect trigonal prismatic sheet of 12 formula units between the two faces of a film of the insulator. The film was melted and quenched alone by the learned potential PET-MAD, with every mass set to 25 u, and four hydrogens on each face, which extra anions balance (two H₂O in an oxide). Restraints kept it within 21 Å, the anions apart, and each hydrogen on an anion near its face. That potential, with D3's dispersion, laid the sheet on the film and set the stack's height. Then r²SCAN+rVV10 relaxed its atoms for up to about eight steps at Γ, and r²SCAN at one other k-point lined up the sheet and the film's middle by the potentials at their atoms. The insulator's edges are medians over 6 cells of the glass alone, which PET-MAD quenched and r²SCAN relaxed. They are from PBE0 with 1/ε∞ of exact exchange, in one snapshot of PET-MAD's zero-point and 300 K vibrations. The sheet is cut from the 2H crystal, as r²SCAN+rVV10 relaxes that. Its edges are the free sheet's in HSE06, each moved as spin–orbit coupling moves r²SCAN's. The code is our DFT code, but for the crystal, the spin–orbit shifts and the glass's ε∞, which are VASP's.", "check_against_measurements": {"summary": "This method failed its check, against 20 barriers for holes by photoemission on MoS₂ and WS₂ of one or more layers. A change of insulator was 1.31 eV off (root mean square), where 0.5 was allowed and predicting no change gives 1.28. The values were 1.0 eV off, and the worst, one each of TiO₂ and ZnO, 2.5 eV. Three changes of channel on silica were 0.95 eV off, against 0.57. Six conduction edges by internal photoemission were from 0.4 eV too low to 1.4 eV too high. These figures are from before hydrogen was tethered to the anions in the melt. The channel's gap, which the barrier for electrons subtracts, is unchecked, as are the density, the permittivity and the bonds.", "properties": {}}, "caveats": ["The barriers rest on the dipoles of the film's faces, which the potential and the assumed amount of hydrogen set, and the standard errors leave that out. The potential feels no long-range field, and nothing keeps a film unpolarised. So a stack's barriers are for the film's middle, between faces whose own can differ by 2 eV. An insulator that is grown on a sheet may meet it quite differently, and its screening of the sheet's gap isn't included.", "A stack has a gap if r²SCAN gives it over 0.3 eV at its one k-point. The others are averaged in, and the mean is unsound if they are the majority.", "By our own rule, a cell is partly crystallised if its cations' strongest Bragg peak is over half a perfect crystal's. Glassy ones have 0.15 to 0.4 of it, and some lie between.", "The hybrid's gaps of these glasses can miss those of real films by about 2 eV either way. Silica's is 9.9 eV against a measured 8.9 (Afanas'ev and Stesmans, 2000).", "The quick quench leaves defects in some films, such as molecules of water, or silicon with under four anions."], "this_stack": {"electron_barrier_ev": 2.686, "hole_barrier_ev": 5.345, "r2scan_gap_at_one_k_point_ev": 2.001}, "mean_of_all_stacks": {"electron_barrier_ev": 2.785, "hole_barrier_ev": 5.245, "percent_with_a_gap": 93.75}, "partly_crystallised": false, "strongest_bragg_peak_of_the_cations": 0.188, "closest_pair_across_without_hydrogen": {"atoms": "Se–O", "angstrom": 3.0}, "hydrogens_on_no_anion": 0, "oxygens_with_two_or_more_hydrogens": 0, "silicons_with_under_four_anions": 1, "quench_ps": 14.1, "structure_from_learned_potential": {"lattice_angstrom": [[11.46, 0.0, 0.0], [-5.73, 9.924, 0.0], [0.0, 0.0, 28.337]], "sites_fractional": [["Mo", 0.197, 0.6766, 0.0662], ["Se", 0.8637, 0.3414, 0.0071], ["Se", 0.8654, 0.3414, 0.123], ["Mo", 0.3622, 0.0077, 0.0657], ["Se", 0.0303, 0.6755, 0.0074], ["Se", 0.0301, 0.6752, 0.124], ["Mo", 0.196, 0.1748, 0.0659], ["Se", 0.8625, 0.8415, 0.0075], ["Se", 0.863, 0.8413, 0.1245], ["Mo", 0.3641, 0.5086, 0.0665], ["Se", 0.029, 0.1733, 0.0074], ["Se", 0.0298, 0.1753, 0.1242], ["Mo", 0.5291, 0.8416, 0.0666], ["Se", 0.1989, 0.5108, 0.0085], ["Se", 0.1961, 0.5082, 0.1244], ["Mo", 0.5288, 0.3407, 0.0657], ["Se", 0.1956, 0.0083, 0.0074], ["Se", 0.1959, 0.0082, 0.1242], ["Mo", 0.6964, 0.6754, 0.0661], ["Se", 0.3627, 0.3419, 0.0076], ["Se", 0.3629, 0.341, 0.1246], ["Mo", 0.8629, 0.0078, 0.0662], ["Se", 0.5297, 0.6759, 0.0082], ["Se", 0.5299, 0.675, 0.1248], ["Mo", 0.6962, 0.1746, 0.0657], ["Se", 0.3637, 0.8419, 0.0077], ["Se", 0.3623, 0.8423, 0.1247], ["Mo", 0.8644, 0.5087, 0.0657], ["Se", 0.5294, 0.1744, 0.0071], ["Se", 0.5285, 0.1739, 0.1238], ["Mo", 0.0295, 0.8415, 0.0659], ["Se", 0.697, 0.5082, 0.0079], ["Se", 0.6959, 0.5074, 0.1237], ["Mo", 0.0308, 0.3411, 0.0654], ["Se", 0.6958, 0.0073, 0.0078], ["Se", 0.6965, 0.009, 0.1247], ["O", 0.2264, 0.722, 0.3348], ["O", 0.6048, 0.0617, 0.8432], ["O", 0.9098, 0.4434, 0.7136], ["O", 0.7449, 0.8411, 0.5111], ["Si", 0.4892, 0.1662, 0.6194], ["O", 0.0068, 0.5434, 0.7866], ["Si", 0.8144, 0.2817, 0.4783], ["O", 0.6129, 0.4983, 0.4335], ["O", 0.1041, 0.3607, 0.9081], ["O", 0.8285, 0.8074, 0.7742], ["O", 0.4821, 0.4994, 0.5104], ["O", 0.9151, 0.6359, 0.3134], ["O", 0.6348, 0.7655, 0.7165], ["Si", 0.0416, 0.5894, 0.7303], ["Si", 0.3976, 0.1203, 0.3744], ["Si", 0.255, 0.751, 0.2782], ["Si", 0.2035, 0.4019, 0.8632], ["O", 0.5115, 0.2701, 0.3882], ["Si", 0.1465, 0.8004, 0.5223], ["O", 0.4397, 0.3998, 0.6815], ["Si", 0.7181, 0.8346, 0.5673], ["O", 0.2498, 0.5135, 0.3592], ["O", 0.1162, 0.0827, 0.5851], ["O", 0.5692, 0.4873, 0.3399], ["O", 0.5827, 0.5335, 0.2465], ["O", 0.5659, 0.4183, 0.8347], ["Si", 0.4777, 0.5694, 0.5593], ["O", 0.6384, 0.9736, 0.7598], ["O", 0.3683, 0.5822, 0.6672], ["O", 0.3003, 0.1208, 0.3325], ["O", 0.7204, 0.3242, 0.2099], ["O", 0.3981, 0.6526, 0.5541], ["Si", 0.9721, 0.7124, 0.2635], ["Si", 0.8495, 0.9147, 0.8154], ["Si", 0.0066, 0.5834, 0.5879], ["Si", 0.9749, 0.9728, 0.2947], ["O", 0.601, 0.9283, 0.3171], ["O", 0.1589, 0.6118, 0.4238], ["O", 0.1065, 0.3619, 0.4294], ["Si", 0.0007, 0.9868, 0.6225], ["O", 0.0095, 0.6699, 0.5415], ["O", 0.4787, 0.2903, 0.7552], ["O", 0.814, 0.7082, 0.6867], ["O", 0.18, 0.6117, 0.709], ["Si", 0.6439, 0.0232, 0.6157], ["Si", 0.6084, 0.4131, 0.7807], ["O", 0.3478, 0.3437, 0.2871], ["Si", 0.2517, 0.6302, 0.543], ["Si", 0.8734, 0.4893, 0.3357], ["O", 0.2443, 0.111, 0.5028], ["O", 0.8573, 0.9016, 0.5964], ["O", 0.6556, 0.5545, 0.7538], ["O", 0.9645, 0.6348, 0.6339], ["O", 0.3801, 0.9048, 0.2742], ["O", 0.1987, 0.9167, 0.562], ["O", 0.864, 0.1695, 0.4856], ["O", 0.8862, 0.0847, 0.3977], ["O", 0.8036, 0.3707, 0.297], ["O", 0.934, 0.0645, 0.7934], ["Si", 0.6747, 0.8825, 0.28], ["Si", 0.1627, 0.5886, 0.3672], ["O", 0.6155, 0.124, 0.2711], ["Si", 0.616, 0.4291, 0.3846], ["O", 0.8129, 0.8385, 0.4241], ["Si", 0.3984, 0.2565, 0.7059], ["O", 0.3632, 0.4369, 0.4255], ["Si", 0.2371, 0.2131, 0.3161], ["O", 0.6625, 0.9458, 0.4443], ["Si", 0.2302, 0.3923, 0.3943], ["O", 0.7374, 0.208, 0.4278], ["O", 0.6705, 0.9854, 0.6682], ["O", 0.8823, 0.2686, 0.7873], ["O", 0.8682, 0.6195, 0.222], ["O", 0.7664, 0.169, 0.5991], ["Si", 0.4933, 0.4853, 0.8636], ["O", 0.4537, 0.8063, 0.8214], ["Si", 0.9963, 0.2225, 0.7842], ["Si", 0.8733, 0.3985, 0.7696], ["O", 0.1933, 0.2609, 0.3632], ["Si", 0.0949, 0.4787, 0.4582], ["O", 0.0589, 0.2574, 0.7319], ["O", 0.1205, 0.735, 0.2529], ["O", 0.1573, 0.6005, 0.5899], ["Si", 0.1877, 0.0138, 0.4567], ["O", 0.7278, 0.3758, 0.7842], ["O", 0.1032, 0.1198, 0.2844], ["Si", 0.3955, 0.6468, 0.8156], ["O", 0.5647, 0.5355, 0.9148], ["O", 0.3591, 0.5994, 0.7613], ["O", 0.2945, 0.6511, 0.2516], ["O", 0.4729, 0.0429, 0.3538], ["O", 0.2638, 0.5596, 0.8484], ["O", 0.3775, 0.1633, 0.5842], ["O", 0.6326, 0.2978, 0.6052], ["O", 0.7111, 0.899, 0.8362], ["O", 0.5919, 0.7633, 0.2471], ["Si", 0.5976, 0.8852, 0.7118], ["O", 0.552, 0.308, 0.2785], ["Si", 0.6027, 0.938, 0.8154], ["O", 0.3078, 0.0462, 0.4199], ["O", 0.334, 0.383, 0.873], ["Si", 0.7864, 0.0964, 0.4359], ["Si", 0.2356, 0.0722, 0.5585], ["O", 0.9795, 0.8575, 0.2641], ["Si", 0.1195, 0.2067, 0.6909], ["O", 0.9392, 0.4313, 0.4697], ["Si", 0.3494, 0.4409, 0.6493], ["O", 0.0331, 0.723, 0.7187], ["O", 0.626, 0.6753, 0.5795], ["O", 0.9657, 0.9374, 0.3496], ["O", 0.7202, 0.2771, 0.5211], ["O", 0.1777, 0.5049, 0.5065], ["Si", 0.9627, 0.7396, 0.6713], ["O", 0.6355, 0.9108, 0.5796], ["O", 0.9964, 0.0801, 0.6646], ["O", 0.2631, 0.7608, 0.5165], ["O", 0.4352, 0.8107, 0.7056], ["O", 0.9256, 0.8906, 0.8595], ["Si", 0.7314, 0.7071, 0.7332], ["O", 0.898, 0.4273, 0.5828], ["O", 0.0073, 0.4892, 0.352], ["Si", 0.4998, 0.5285, 0.4547], ["Si", 0.7547, 0.2943, 0.5777], ["O", 0.1221, 0.8579, 0.4736], ["Si", 0.6908, 0.8244, 0.4577], ["O", 0.5525, 0.6872, 0.4473], ["O", 0.834, 0.9714, 0.2806], ["O", 0.397, 0.4486, 0.5957], ["O", 0.5098, 0.6114, 0.8323], ["O", 0.0427, 0.8867, 0.6479], ["O", 0.1155, 0.3041, 0.8212], ["Si", 0.9364, 0.9743, 0.4016], ["O", 0.769, 0.4614, 0.3778], ["Si", 0.3349, 0.6501, 0.7108], ["O", 0.0716, 0.0331, 0.4323], ["Si", 0.5117, 0.0021, 0.3048], ["O", 0.1926, 0.3272, 0.653], ["O", 0.4471, 0.1731, 0.6733], ["O", 0.2345, 0.1747, 0.7117], ["Si", 0.512, 0.4228, 0.2878], ["Si", 0.6742, 0.2839, 0.264], ["O", 0.5075, 0.0344, 0.6142], ["H", 0.7757, 0.5999, 0.2264], ["H", 0.5812, 0.6195, 0.2464], ["H", 0.7887, 0.4183, 0.2066], ["H", 0.3897, 0.6797, 0.2495], ["H", 0.6558, 0.6095, 0.9142], ["H", 0.9927, 0.8674, 0.8512], ["H", 0.6636, 0.1498, 0.8302], ["H", 0.1388, 0.4148, 0.9362]]}, "structure_after_r2scan": {"lattice_angstrom": [[11.46, 0.0, 0.0], [-5.73, 9.924, 0.0], [0.0, 0.0, 28.337]], "sites_fractional": [["Mo", 0.217, 0.6675, 0.0684], ["Se", 0.8832, 0.3328, 0.0093], ["Se", 0.8854, 0.3332, 0.1261], ["Mo", 0.3827, 0.9992, 0.068], ["Se", 0.0504, 0.6671, 0.0095], ["Se", 0.0503, 0.6663, 0.1268], ["Mo", 0.2164, 0.1665, 0.0683], ["Se", 0.8834, 0.834, 0.0095], ["Se", 0.8829, 0.8332, 0.1271], ["Mo", 0.3846, 0.4998, 0.0683], ["Se", 0.0497, 0.1654, 0.0095], ["Se", 0.0502, 0.1668, 0.127], ["Mo", 0.5496, 0.8335, 0.0689], ["Se", 0.2185, 0.5015, 0.0103], ["Se", 0.217, 0.4997, 0.1268], ["Mo", 0.5485, 0.3319, 0.0676], ["Se", 0.2159, 0.9996, 0.0096], ["Se", 0.2164, 0.9995, 0.127], ["Mo", 0.7165, 0.6678, 0.0679], ["Se", 0.3821, 0.3325, 0.0093], ["Se", 0.3837, 0.3328, 0.127], ["Mo", 0.8833, 1.0, 0.0685], ["Se", 0.5498, 0.6685, 0.0099], ["Se", 0.5501, 0.6664, 0.1272], ["Mo", 0.7164, 0.1667, 0.0682], ["Se", 0.3838, 0.8332, 0.0096], ["Se", 0.3827, 0.8336, 0.1274], ["Mo", 0.8841, 0.5, 0.068], ["Se", 0.5495, 0.1655, 0.0092], ["Se", 0.5482, 0.1653, 0.1263], ["Mo", 0.0494, 0.8329, 0.0683], ["Se", 0.717, 0.5001, 0.0095], ["Se", 0.7148, 0.4996, 0.1253], ["Mo", 0.0505, 0.3326, 0.0678], ["Se", 0.7162, 0.9994, 0.0099], ["Se", 0.7168, 0.0007, 0.1273], ["O", 0.225, 0.7259, 0.3358], ["O", 0.5923, 0.0613, 0.8405], ["O", 0.9044, 0.4454, 0.7128], ["O", 0.7397, 0.8417, 0.5101], ["Si", 0.4823, 0.1669, 0.6183], ["O", 0.9998, 0.5452, 0.786], ["Si", 0.8101, 0.2837, 0.478], ["O", 0.6085, 0.5022, 0.4331], ["O", 0.0951, 0.3679, 0.9071], ["O", 0.8208, 0.808, 0.7742], ["O", 0.4787, 0.5036, 0.51], ["O", 0.9099, 0.6378, 0.3128], ["O", 0.6288, 0.7662, 0.7153], ["Si", 0.0366, 0.5906, 0.73], ["Si", 0.3941, 0.1237, 0.3735], ["Si", 0.2541, 0.7538, 0.2789], ["Si", 0.1953, 0.4049, 0.8629], ["O", 0.5053, 0.2739, 0.3883], ["Si", 0.141, 0.8014, 0.5213], ["O", 0.4325, 0.3998, 0.6804], ["Si", 0.7127, 0.8369, 0.5662], ["O", 0.2444, 0.5143, 0.3592], ["O", 0.1103, 0.0842, 0.5847], ["O", 0.5646, 0.4911, 0.3397], ["O", 0.5809, 0.5392, 0.2462], ["O", 0.5552, 0.4166, 0.8336], ["Si", 0.4724, 0.5717, 0.559], ["O", 0.6339, 0.9755, 0.758], ["O", 0.3624, 0.5834, 0.6659], ["O", 0.2974, 0.1232, 0.3313], ["O", 0.7246, 0.3303, 0.21], ["O", 0.3923, 0.6544, 0.5541], ["Si", 0.9708, 0.7152, 0.2632], ["Si", 0.844, 0.9183, 0.8146], ["Si", 0.0002, 0.5852, 0.5871], ["Si", 0.9722, 0.9761, 0.2935], ["O", 0.6015, 0.936, 0.3161], ["O", 0.1569, 0.6135, 0.4245], ["O", 0.1012, 0.362, 0.4293], ["Si", 0.9943, 0.9891, 0.6222], ["O", 0.0038, 0.6707, 0.5403], ["O", 0.4728, 0.2903, 0.7538], ["O", 0.8088, 0.7087, 0.6869], ["O", 0.175, 0.611, 0.7094], ["Si", 0.6378, 0.0246, 0.6143], ["Si", 0.6004, 0.4139, 0.78], ["O", 0.3455, 0.3474, 0.2867], ["Si", 0.2457, 0.6312, 0.5429], ["Si", 0.8694, 0.4922, 0.3357], ["O", 0.2368, 0.1112, 0.502], ["O", 0.8514, 0.9042, 0.5956], ["O", 0.6466, 0.5552, 0.7531], ["O", 0.9567, 0.637, 0.6326], ["O", 0.3771, 0.9082, 0.2747], ["O", 0.191, 0.9172, 0.5611], ["O", 0.8594, 0.1714, 0.4854], ["O", 0.882, 0.0877, 0.3973], ["O", 0.8011, 0.3712, 0.298], ["O", 0.9266, 0.0658, 0.7904], ["Si", 0.6714, 0.887, 0.2786], ["Si", 0.1595, 0.5917, 0.3675], ["O", 0.6106, 0.1286, 0.2698], ["Si", 0.6114, 0.4326, 0.384], ["O", 0.8063, 0.8404, 0.4228], ["Si", 0.391, 0.2566, 0.7049], ["O", 0.3577, 0.4392, 0.4258], ["Si", 0.2347, 0.2164, 0.3153], ["O", 0.6579, 0.949, 0.4441], ["Si", 0.2253, 0.3933, 0.394], ["O", 0.7343, 0.2113, 0.4274], ["O", 0.6634, 0.9843, 0.6664], ["O", 0.8759, 0.2709, 0.7866], ["O", 0.8696, 0.6241, 0.2211], ["O", 0.7607, 0.1711, 0.5985], ["Si", 0.4858, 0.4846, 0.8642], ["O", 0.4477, 0.8069, 0.8189], ["Si", 0.9901, 0.2247, 0.7835], ["Si", 0.8668, 0.4006, 0.7689], ["O", 0.1914, 0.2626, 0.3632], ["Si", 0.0908, 0.4794, 0.4581], ["O", 0.055, 0.2628, 0.7314], ["O", 0.1185, 0.7352, 0.2541], ["O", 0.1508, 0.6021, 0.5896], ["Si", 0.1821, 0.0148, 0.4556], ["O", 0.7219, 0.3794, 0.7833], ["O", 0.1, 0.1241, 0.284], ["Si", 0.3908, 0.647, 0.8148], ["O", 0.5567, 0.5264, 0.9153], ["O", 0.3583, 0.5992, 0.76], ["O", 0.294, 0.6527, 0.254], ["O", 0.472, 0.0486, 0.3535], ["O", 0.2558, 0.5609, 0.8458], ["O", 0.3713, 0.1642, 0.5827], ["O", 0.626, 0.2991, 0.6046], ["O", 0.7056, 0.9033, 0.8351], ["O", 0.585, 0.7661, 0.2469], ["Si", 0.5915, 0.8857, 0.7107], ["O", 0.5533, 0.3157, 0.2782], ["Si", 0.5961, 0.9396, 0.8137], ["O", 0.3027, 0.0489, 0.4189], ["O", 0.3255, 0.3862, 0.873], ["Si", 0.7824, 0.0991, 0.4353], ["Si", 0.2284, 0.0729, 0.5576], ["O", 0.9812, 0.8615, 0.2643], ["Si", 0.1128, 0.2093, 0.6904], ["O", 0.9354, 0.4332, 0.4699], ["Si", 0.3429, 0.4417, 0.6484], ["O", 0.0303, 0.7249, 0.7174], ["O", 0.6205, 0.6783, 0.5793], ["O", 0.9616, 0.9405, 0.3487], ["O", 0.7144, 0.278, 0.5205], ["O", 0.1723, 0.5052, 0.5068], ["Si", 0.9571, 0.7412, 0.6709], ["O", 0.6302, 0.9141, 0.5774], ["O", 0.9893, 0.0823, 0.6641], ["O", 0.2578, 0.7619, 0.5163], ["O", 0.4289, 0.8113, 0.7047], ["O", 0.9212, 0.9, 0.8592], ["Si", 0.7248, 0.7082, 0.7331], ["O", 0.8917, 0.429, 0.5821], ["O", 0.0034, 0.4938, 0.3531], ["Si", 0.4952, 0.5317, 0.4541], ["Si", 0.7485, 0.296, 0.5771], ["O", 0.1182, 0.859, 0.4724], ["Si", 0.6853, 0.8267, 0.4567], ["O", 0.5461, 0.6901, 0.4465], ["O", 0.831, 0.9722, 0.2792], ["O", 0.3916, 0.4496, 0.5949], ["O", 0.5038, 0.6129, 0.8336], ["O", 0.0361, 0.8888, 0.6477], ["O", 0.1069, 0.3034, 0.8214], ["Si", 0.9308, 0.976, 0.4005], ["O", 0.7641, 0.4641, 0.3778], ["Si", 0.3304, 0.6505, 0.7103], ["O", 0.0647, 0.0329, 0.4319], ["Si", 0.5102, 0.0075, 0.3041], ["O", 0.1861, 0.3284, 0.652], ["O", 0.438, 0.1725, 0.6719], ["O", 0.2271, 0.1758, 0.7109], ["Si", 0.51, 0.428, 0.287], ["Si", 0.6738, 0.2891, 0.2634], ["O", 0.5014, 0.0357, 0.6127], ["H", 0.7779, 0.6081, 0.2233], ["H", 0.5767, 0.6236, 0.2446], ["H", 0.7922, 0.4246, 0.2062], ["H", 0.3892, 0.6836, 0.2492], ["H", 0.6529, 0.5663, 0.9174], ["H", 0.9992, 0.8914, 0.8537], ["H", 0.6617, 0.1515, 0.833], ["H", 0.13, 0.4183, 0.936]]}, "definitions": "The barrier for holes is the channel's valence edge less the insulator's, and that for electrons is the insulator's conduction edge less the channel's. By our own rule, the glass's valence edge passes over one filled level for every 20 anions, which in oxides usually puts it 0.2 to 0.7 eV under the highest, and with nitrogen can put it further. Its conduction edge passes over up to as many empty levels that are spread over fewer than ten atoms.", "run_times": ["r²SCAN and HSE06 on the channel in our DFT code, 2 runs (3 to 12 atoms): 10 to 58 s each on 16 vCPUs (AMD EPYC).", "melt, quench and vibrations of the glass with PET-MAD, 6 runs (117 atoms): 2,438 to 2,602 s each on 4 vCPUs (AMD EPYC).", "r²SCAN relaxation of the glass in our DFT code, 6 runs (117 atoms): 114 to 294 s each on 16 vCPUs (AMD EPYC, Intel Xeon).", "levels of the glass in our DFT code, once with HSE06 and twice with dielectric-dependent PBE0, 6 runs (117 atoms): 205 to 374 s each on 16 vCPUs (AMD EPYC, Intel Xeon).", "melt and quench of the film with PET-MAD, 16 runs (150 atoms): 1,723 to 2,804 s each on 4 vCPUs (AMD EPYC).", "relaxation of the sheet on the film with PET-MAD and D3, 16 runs (186 atoms): 234 to 992 s each on 4 vCPUs (AMD EPYC, Intel Xeon).", "r²SCAN+rVV10 relaxation of the stack in our DFT code, 16 runs (186 atoms): 71 to 304 s each on 16 vCPUs (AMD EPYC, Intel Xeon)."]}